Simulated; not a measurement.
{"material": "Os2B3", "space_group": "P6_3/mmc (194)", "method": "Plane-wave PAW DFT in our DFT code, on a perfect, fully ordered crystal, which may really be disordered, or stable only at another pressure or temperature. The main method, r²SCAN, relaxed it at 0 K within its space group, and searched its primitive cell for a lower electronic or magnetic state. Its Fermi surface is in r²SCAN, PBEsol, LAK (the meta-GGA of Lebeda, Aschebrock and Kümmel), HSE06 and r²SCAN with spin–orbit coupling, all from that structure and any moments, with no further search. Spin–orbit coupling is left out unless it's named. The interpolated bands were cut into sheets at a row of energies, for a thermal mean at 295 K, and Chambers's formula was summed over the electrons' semiclassical orbits on them, without magnetic breakdown. Except in any section on phonons, the scattering isn't calculated. Every state is assumed to have either the same mean free path λ or the same relaxation time, whose size then cancels from the weak-field Hall coefficient.", "definitions": "The Hall tensor R is that of E = (R B) × J, and is negative for electrons. Its mean is a third of its trace. The Hall density is 1/|eR|, from that mean, and counts the carriers only for a single round pocket. ρλ is the resistivity times an equal path, and its mean is that of the mean conductivity. The Hall mobility is the size of the mean R over the mean resistivity, so in an anisotropic metal it mixes directions. It's left out where the anisotropy is extreme, or puts it above the mobility for every choice of axes. The ballistic conductance is per area of the named plane. x lies along a, y in the plane of a and b, and z at right angles to both.", "tests": "Our tests, as shares of a Hall tensor's largest component (or of 0.5e-10 m³/C, if that is more), for assumed scattering: in the main method, finer meshes and sheets moved about 4,000 metals' tensors at 0 K by a median 0.3%, about one in 100 by over 10%, and the worst by 56%. Our own sum over the triangles stands in for the orbits where the usual sheets failed, where ρλ differs over tenfold between directions, or where the tensors at 0 and 295 K lie very far apart. In PBEsol, VASP with BoltzTraP2 repeated 131 cells of up to 8 atoms within a median 2.5% for equal paths and 5% for equal times, though a tenth were over about 20% off, and the worst 73%. The finer settings moved the mean transverse magnetoresistance at 100 T nm by a median 0.3% of itself and up to 20%, where it's over 0.001%. HSE06's k-mesh is twice as coarse as the others', and neither it nor the phonons' meshes were tested.", "lab_check": "Our Hall coefficients missed their lab check, which was fixed beforehand for equal paths. In 15 nonmagnetic compounds at room temperature, two of them silicides and none an aluminide, the main method's differed from the measured ones by a median 59%, with one sign wrong, and 5 of 14 elements' signs were wrong too. For equal times the compounds' differed by 57%, with no sign wrong. With the phonons' own scattering they differed by 39%, with no sign wrong, in the 14 that gave a value. Most of the measurements are of films or were read off figures, and three doubtful ones were left out. Other studies of three of our worst misses, which we looked for only afterwards, differ from those used by up to tenfold and lie nearer to ours, so these figures may overstate our errors up to twofold.", "doubts": ["Some of these results are doubtful; see the notes after them."], "with_the_phonons'_scattering": "Its phonons weren't calculated, so its stability is unchecked too.", "Hall_coefficient_at_295_K_for_assumed_scattering_1e-10_m3_C": {"r²SCAN": {"equal_mean_free_paths": {"field along a": 5.71, "field along c": -2.13, "mean": 3.1}, "equal_relaxation_times": {"field along a": 4.28, "field along c": -0.79, "mean": 2.59}}, "PBEsol": {"equal_mean_free_paths": {"field along a": 6.14, "field along c": -2.88, "mean": 3.13}, "equal_relaxation_times": {"field along a": 4.52, "field along c": -0.886, "mean": 2.72}}, "LAK": {"equal_mean_free_paths": {"field along a": 5.71, "field along c": -1.95, "mean": 3.16}, "equal_relaxation_times": {"field along a": 4.28, "field along c": -0.906, "mean": 2.55}}, "HSE06": {"equal_mean_free_paths": {"field along a": 5.3, "field along c": -1.91, "mean": 2.9}, "equal_relaxation_times": {"field along a": 3.65, "field along c": -0.865, "mean": 2.15}}, "r²SCAN with spin–orbit coupling": {"equal_mean_free_paths": {"field along a": 6.15, "field along c": -1.92, "mean": 3.46}, "equal_relaxation_times": {"field along a": 4.29, "field along c": -0.698, "mean": 2.62}}}, "its_mean_for_equal_paths": {"sign": "All 5 methods with a value have it positive, though they share that assumption.", "range_across_methods_1e-10_m3_C": 0.56, "as_percent_of_their_mean_size": 18.0}, "from_that_mean": {"r²SCAN": {"sign": "as of holes", "Hall_density_1e22_per_cm3": 2.02, "Hall_density_per_atom": 0.193, "Hall_mobility_for_each_nm_of_path_cm2_V_s": 1.96}, "PBEsol": {"sign": "as of holes", "Hall_density_1e22_per_cm3": 1.99, "Hall_density_per_atom": 0.19, "Hall_mobility_for_each_nm_of_path_cm2_V_s": 2.06}, "LAK": {"sign": "as of holes", "Hall_density_1e22_per_cm3": 1.98, "Hall_density_per_atom": 0.189, "Hall_mobility_for_each_nm_of_path_cm2_V_s": 1.97}, "HSE06": {"sign": "as of holes", "Hall_density_1e22_per_cm3": 2.15, "Hall_density_per_atom": 0.206, "Hall_mobility_for_each_nm_of_path_cm2_V_s": 1.83}, "r²SCAN with spin–orbit coupling": {"sign": "as of holes", "Hall_density_1e22_per_cm3": 1.8, "Hall_density_per_atom": 0.172, "Hall_mobility_for_each_nm_of_path_cm2_V_s": 2.15}}, "by_band_in_r²SCAN_for_equal_paths": {"about": "The bands near the Fermi level, upwards in energy, but for those with next to no part. Two that a screw axis sticks together on a face of the zone count as one.", "bands": [{"percent_of_the_conductivity": 36.3, "part_of_the_mean_Hall_coefficient_1e-10_m3_C": 3.79}, {"percent_of_the_conductivity": 63.7, "part_of_the_mean_Hall_coefficient_1e-10_m3_C": -0.697}]}, "magnetoresistance": {"about": "The rise of the resistivity in a field, in % and to no finer than 0.001, for equal paths. It depends only on the field times the path. A mean is over fields and currents along x, y and z. These values have no lab check.", "transverse_mean": {"r²SCAN": {"100 T nm": 0.41, "1000 T nm": 17.0}, "PBEsol": {"100 T nm": 0.72, "1000 T nm": 23.0}, "LAK": {"100 T nm": 0.33, "1000 T nm": 16.0}, "HSE06": {"100 T nm": 0.25, "1000 T nm": 14.0}, "r²SCAN with spin–orbit coupling": {"100 T nm": 0.36, "1000 T nm": 18.0}}, "longitudinal_mean": {"r²SCAN": {"100 T nm": 0.13, "1000 T nm": 3.6}, "PBEsol": {"100 T nm": 0.27, "1000 T nm": 4.6}, "LAK": {"100 T nm": 0.086, "1000 T nm": 3.3}, "HSE06": {"100 T nm": 0.058, "1000 T nm": 2.7}, "r²SCAN with spin–orbit coupling": {"100 T nm": 0.092, "1000 T nm": 3.2}}, "in_r²SCAN_at_100_T_nm": {"field along x": {"current along x": 0.15, "current along y": 0.25, "current along z": 0.71}, "field along y": {"current along x": 0.25, "current along y": 0.15, "current along z": 0.71}, "field along z": {"current along x": 0.26, "current along y": 0.26, "current along z": 0.081}}}, "Fermi_surface": {"r²SCAN": {"rho_lambda_1e-16_ohm_m2": {"along a": 13.5, "along c": 23.9, "mean": 15.8}, "mean_speed_1e5_m_s": 7.8, "ballistic_conductance_1e15_S_m2": {"(0001)": 0.278, "(10-10)": 0.489, "(11-20)": 0.523, "(10-11)": 0.488}}, "PBEsol": {"rho_lambda_1e-16_ohm_m2": {"along a": 12.6, "along c": 25.8, "mean": 15.2}, "mean_speed_1e5_m_s": 7.16, "ballistic_conductance_1e15_S_m2": {"(0001)": 0.268, "(10-10)": 0.519, "(11-20)": 0.552, "(10-11)": 0.517}}, "LAK": {"rho_lambda_1e-16_ohm_m2": {"along a": 13.7, "along c": 24.1, "mean": 16.0}, "mean_speed_1e5_m_s": 8.0, "ballistic_conductance_1e15_S_m2": {"(0001)": 0.274, "(10-10)": 0.479, "(11-20)": 0.511, "(10-11)": 0.478}}, "HSE06": {"rho_lambda_1e-16_ohm_m2": {"along a": 13.8, "along c": 22.8, "mean": 15.9}, "mean_speed_1e5_m_s": 9.4, "ballistic_conductance_1e15_S_m2": {"(0001)": 0.287, "(10-10)": 0.472, "(11-20)": 0.51, "(10-11)": 0.476}}, "r²SCAN with spin–orbit coupling": {"rho_lambda_1e-16_ohm_m2": {"along a": 13.7, "along c": 25.0, "mean": 16.1}, "mean_speed_1e5_m_s": 7.45, "ballistic_conductance_1e15_S_m2": {"(0001)": 0.253, "(10-10)": 0.479, "(11-20)": 0.514, "(10-11)": 0.479}}}, "at_0_K": {"Hall_coefficient_1e-10_m3_C": {"r²SCAN": {"equal_mean_free_paths": {"field along a": 5.42, "field along c": -1.91, "mean": 2.97}, "equal_relaxation_times": {"field along a": 4.31, "field along c": -0.79, "mean": 2.61}}}, "largest_change_of_a_component_with_finer_meshes_and_sheets_in_r²SCAN": {"equal_mean_free_paths": {"1e-10_m3_C": 0.002, "percent_of_the_largest_component": 0.0}, "equal_relaxation_times": {"1e-10_m3_C": 0.009, "percent_of_the_largest_component": 0.2}}}, "copper_calculated_likewise": {"Hall_coefficient_at_295_K_1e-10_m3_C": {"with_the_phonons'_scattering": {"r²SCAN": -0.399, "PBEsol": -0.389, "RPBE": -0.477}, "equal_mean_free_paths": {"r²SCAN": -0.357, "PBEsol": -0.358, "LAK": -0.35, "HSE06": -0.375}, "equal_relaxation_times": {"r²SCAN": -0.452, "PBEsol": -0.453, "LAK": -0.444, "HSE06": -0.472}}, "transverse_magnetoresistance_at_100_T_nm_percent": {"r²SCAN": 0.027, "PBEsol": 0.027, "LAK": 0.027, "HSE06": 0.028}}, "structure_in_r²SCAN": {"conventional_cell": {"lengths_A": [2.9287, 2.9287, 12.8681], "angles_deg": [90.0, 90.0, 120.0]}, "primitive_vectors_A": [[2.9287, 0.0, 0.0], [-1.4643, 2.5363, 0.0], [0.0, 0.0, 12.8681]], "fractional_sites": [["Os", 0.3333, 0.6667, 0.6398], ["Os", 0.6667, 0.3333, 0.1398], ["Os", 0.6667, 0.3333, 0.3602], ["Os", 0.3333, 0.6667, 0.8602], ["B", 0.3333, 0.6667, 0.25], ["B", 0.6667, 0.3333, 0.75], ["B", 0.3333, 0.6667, 0.031], ["B", 0.6667, 0.3333, 0.531], ["B", 0.6667, 0.3333, 0.969], ["B", 0.3333, 0.6667, 0.469]]}, "notes_on_the_results": {"doubts": ["In HSE06 the program warned of a possible lower state, with a gap or unpaired spins, though true metals can get that warning too. None was searched for."]}, "run_times": ["r²SCAN relaxation of the crystal, with a search for lower electronic states, in our DFT code (10 atoms): 78 s on 32 vCPUs (AMD EPYC).", "r²SCAN Fermi sheets at 295 K, with their orbits in a magnetic field, in our DFT code (10 atoms): 39 s on 16 vCPUs (AMD EPYC).", "r²SCAN Fermi sheets at 0 K, with their orbits in a magnetic field, in our DFT code, 2 runs (10 atoms): 20 to 21 s each on 16 vCPUs (AMD EPYC, AMD EPYC 9755).", "PBEsol Fermi sheets at 295 K, with their orbits in a magnetic field, in our DFT code (10 atoms): 147 s on 16 vCPUs (Intel Xeon).", "LAK Fermi sheets at 295 K, with their orbits in a magnetic field, in our DFT code (10 atoms): 68 s on 16 vCPUs (AMD EPYC 9755).", "HSE06 Fermi sheets at 295 K, with their orbits in a magnetic field, in our DFT code (10 atoms): 51 s on 16 vCPUs (AMD EPYC 9755).", "r²SCAN with spin–orbit coupling Fermi sheets at 295 K, with their orbits in a magnetic field, in our DFT code (10 atoms): 57 s on 16 vCPUs (AMD EPYC)."]}